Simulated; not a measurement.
{"formula": "PaSc3Tc3", "space_group": "R3m", "property": "relaxed structure and formation energy", "method": {"name": "r²SCAN", "program": "dft", "known_error": "On compounds of Pa to Cm in our tests, with or without rVV10, it missed over 50 measured formation enthalpies by 0.07 to 0.08 eV per atom and 147 volumes by 2.2% on average. Its competing phases and elements may have used any of our builds. Put on one zero, their energies agreed within 0.13 meV per atom in nine of ten, but about one magnetic run in fifty ended in another state."}, "notes": ["A learned potential took the relaxation's first steps, and DFT finished it. No distortion of lower symmetry was looked for, except any that an order of spins or orbitals brings, so the crystal may be unstable against one.", "The values with spin–orbit coupling rest on a further run, with no atom moved. All the others leave it out. With Pa to Cm we haven't tested the coupling's effect on the formation energy against measurement, and it can differ much between functionals and between programs.", "The hull is built from a list of measured and predicted phases of these elements, in the same method. Most of those were relaxed by a learned potential and then loosely by DFT, which in a few left the potential's cell as it was.", "In our tests the cohesive energies of 22 transition metals missed by 0.4 eV per atom on average, and a compound carries its elements' errors in proportion.", "In our tests the cohesive energies of Th to Cm missed by up to 1 eV per atom.", "The density takes Tc's mass number as 98.", "The states at the Fermi level are averaged over about 0.1 eV.", "Our list of phases has no other structure of this formula, so none was compared.", "Few compounds of Pa have been made, so a missing competing phase is likelier than usual.", "DFT can miss strong correlation in the 5f bands of protactinium, so the real states at the Fermi level may be quite different."], "structure": {"cell": {"a": 9.084, "c": 5.642}, "sites": [["Pa", "3a", 0, 0, 0], ["Sc", "9b", 0.138, 0.862, 0.4689], ["Tc", "9b", 0.1548, 0.8452, 0.9542]], "relaxed_in": "r²SCAN", "before_relaxation": {"source": "a guess, made by putting other elements into another crystal's structure, and relaxing or resizing it with learned potentials", "space_group": "R3m", "cell": {"a": 9.05, "c": 5.751}, "sites": [["Pa", "3a", 0, 0, 0], ["Sc", "9b", 0.1396, 0.8604, 0.455], ["Tc", "9b", 0.1547, 0.8453, 0.9396]]}}, "values": {"formation_energy_eV_per_atom": -0.348, "energy_above_hull_meV_per_atom": 0, "cohesive_energy_eV_per_atom": 5.67, "band_gap_eV": 0.0, "states_at_fermi_level_per_eV_per_atom": 0.87, "unenhanced_sommerfeld_coefficient_mJ_per_K2_per_mol_of_atoms": 2.04, "density_g_per_cm3": 8.15, "volume_Å3_per_atom": 19.2, "magnetic_order": "none", "formation_energy_with_spin_orbit_eV_per_atom": -0.343, "band_gap_with_spin_orbit_eV": 0.0, "states_at_fermi_level_with_spin_orbit_per_eV_per_atom": 0.86, "dimensions_of_bonding": 3, "is_polar": true, "nearest_neighbours_Å": {"Pa–Tc": 2.45, "Sc–Tc": 2.75}, "neighbours": {"Pa": "6 Tc (3 at 2.45 and 3 at 3.24 Å) and 9 Sc (3 at 3.27, 3 at 3.42 and 3 at 3.70 Å)", "Sc": "6 Tc (3 at 2.75, 1 at 2.92 and 2 at 2.94 Å), 3 Pa (1 at 3.27, 1 at 3.42 and 1 at 3.70 Å) and 4 Sc at 3.32 Å", "Tc": "2 Pa at 2.45 and 3.24 Å, 6 Sc (3 at 2.75, 1 at 2.92 and 2 at 2.94 Å) and 4 Tc at 3.24 Å"}, "lowest_mixture_of_other_formulas": [{"formula": "PaScTc2", "space_group": "Fm-3m", "share_of_atoms": 0.571, "formation_energy_eV_per_atom": -0.359, "structure_is_from": "the Materials Project"}, {"formula": "Sc3Tc", "space_group": "Cmcm", "share_of_atoms": 0.343, "formation_energy_eV_per_atom": -0.177, "structure_is_from": "OQMD"}, {"formula": "ScTc2", "space_group": "P6_3/mmc", "share_of_atoms": 0.086, "formation_energy_eV_per_atom": -0.324, "structure_is_from": "the Materials Project"}], "energy_above_that_mixture_meV_per_atom": -54}, "notes_on_the_results": {"notes": ["The formation energy is relative to tetragonal Pa, hcp Sc (ferromagnetic in r²SCAN, unlike the real metal; the moments lower that metal by about 40 meV per Sc atom) and hcp Tc.", "The relaxed crystal is itself among the listed phases, one built by analogy with a form of PaSc₃Ru₃.", "Technetium and protactinium have no stable isotopes, so this crystal is radioactive.", "No lower state came from starting with parallel or opposed spins."]}, "run_times": {"relaxation_and_ground_state": ["The learned potential PET-MAD, first guess at the structure, which DFT may not use (7 atoms): 11 s on 4 vCPUs (AMD EPYC).", "r²SCAN single point, 11 runs: from 10 s (7 atoms, 7×7×7 k-mesh, light settings) to 51 s (14 atoms, 128 k-points, spin-polarised, light settings) on 4 vCPUs, summing to 4.9 min.", "r²SCAN single point, 6 runs (spin-polarised, light settings): from 14 s (7 atoms, 7×7×7 k-mesh) to 84 s (14 atoms, 128 k-points) on 16 vCPUs (Intel Xeon), summing to 3.1 min.", "r²SCAN relaxation (7 atoms, 7×7×7 k-mesh, 7 steps): 51 s on 4 vCPUs (AMD EPYC).", "r²SCAN single point with band energies (7 atoms, 7×7×7 k-mesh, bands at 189 k-points): 37 s on 4 vCPUs (Intel Xeon).", "r²SCAN single point with density of states (7 atoms, 180 k-points, 1,440-point k-mesh for the density of states): 28 s on 4 vCPUs (Intel Xeon).", "r²SCAN+SOC single point with density of states (7 atoms, 180 k-points, 1,440-point k-mesh for the density of states): 69 s on 16 vCPUs (Intel Xeon).", "Together these used 96 vCPU-minutes."]}}